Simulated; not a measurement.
{"formula": "Ba2(ClO2)4·7H2O", "space_group": "C2/c", "property": "band gap", "method": {"name": "HSE06, without phonons or spin–orbit coupling, but for the values that name the coupling", "program": "dft", "known_error": "In our tests on crystals other than halides to which it gave 4 to 6 eV, HSE06 missed 14 measured band gaps by 0.4 eV on average, nearly always too narrow, and 28 edges of absorption by as much, either way."}, "notes": ["Coordinates of k are in the reciprocal axes of the conventional cell."], "structure": {"cell": {"a": 18.046, "b": 13.488, "c": 6.623, "beta": 108.7}, "sites": [["Ba", "8f", 0.2424, 0.1262, 0.242], ["H", "8f", 0.0199, 0.3481, 0.6618], ["H", "8f", 0.0286, 0.0721, 0.8713], ["H", "8f", 0.0351, 0.3006, 0.3582], ["H", "8f", 0.0529, 0.1728, 0.1561], ["H", "8f", 0.0591, 0.0591, 0.1841], ["H", "8f", 0.1107, 0.2939, 0.9429], ["H", "8f", 0.1707, 0.3532, 0.1277], ["Cl", "8f", 0.0935, 0.4689, 0.3529], ["Cl", "8f", 0.1373, 0.1294, 0.6499], ["O", "4e", 0, 0.2565, 0.25], ["O", "4e", 0, 0.6954, 0.25], ["O", "4e", 0, 0.9704, 0.25], ["O", "8f", 0.079, 0.1146, 0.1192], ["O", "8f", 0.0856, 0.3914, 0.5241], ["O", "8f", 0.1663, 0.301, 0.0205], ["O", "8f", 0.1757, 0.4516, 0.3244], ["O", "8f", 0.1892, 0.0587, 0.8285], ["O", "8f", 0.1903, 0.1987, 0.5638]], "relaxed_in": "r²SCAN+rVV10", "starting_structure": "a measured one from the Crystallography Open Database"}, "values": {"band_gap_eV": 4.46, "gap_type": "direct", "valence_top_at": "zone-boundary point k = (1, 0, 0)", "conduction_bottom_at": "zone-boundary point k = (1, 0, 0)", "least_direct_gap_eV": 4.46, "band_gap_with_spin_orbit_eV": 4.46}, "ground_state": {"method": "r²SCAN+rVV10", "program": "dft", "energy_above_hull_meV_per_atom": 135, "band_gap_eV": 3.08, "magnetic_order": "none"}, "notes_on_the_results": {"notes": ["Spin–orbit coupling doesn't change the gap in r²SCAN on this structure, and so is taken not to change HSE06's."]}, "run_times": {"this_property": ["HSE06 single point with band energies (70 atoms, 9 k-points, bands at 5 k-points): 43 s on 16 vCPUs (Intel Xeon).", "r²SCAN single point, 2 runs (70 atoms): 10 s (12 k-points) and 30 s (60 k-points) on 16 vCPUs (Intel Xeon).", "r²SCAN single point with band energies, 2 runs (70 atoms, 12 k-points): 30 s (bands at 21 k-points) and 34 s (bands at 58 k-points) on 16 vCPUs (Intel Xeon).", "r²SCAN+SOC single point with band energies (70 atoms, 12 k-points, with a search for the band edges over many further k-points): 76 s on 16 vCPUs (Intel Xeon).", "Together these used 59 vCPU-minutes.", "Of these, the runs added for a study of the band edges with spin–orbit coupling (methods run: r²SCAN, r²SCAN+SOC) used 48 vCPU-minutes.", "A calculation may also rest on runs that weren't added for it."]}}